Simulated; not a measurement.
{"formula": "SrYb2SbBr3", "space_group": "P4/mmm", "property": "relaxed structure and formation energy", "method": {"name": "r²SCAN+rVV10", "program": "our DFT code", "known_error": "On compounds with a large volume per atom in our tests, it missed measured formation enthalpies by 0.06 eV per atom and volumes by 1.7% on average. Its competing phases and elements may have used any of our builds. Put on one zero, their energies agreed within 0.13 meV per atom in nine of ten, but about one magnetic run in fifty ended in another state."}, "notes": ["A learned potential took the relaxation's first steps, and DFT finished it. No distortion of lower symmetry was looked for, except any that an order of spins or orbitals brings, so the crystal may be unstable against one.", "The hull is built from a list of measured and predicted phases of these elements, in the same method. Most of those were relaxed by a learned potential and then loosely by DFT, which in a few left the potential's cell as it was.", "A label such as Br1 counts that element's sites, in the structure's order.", "Our list of phases has no other structure of this formula, so none was compared.", "r²SCAN binds trivalent Yb too weakly, by about 0.6 eV for each Yb atom beyond its usual error, and divalent YbCl₂ by 0.4, in our tests against measurement.", "With spin–orbit coupling a gap in r²SCAN+rVV10 is usually too narrow, so it needn't be nearer the real one than the gap without."], "caution": "Some of these results are doubtful; see the notes after them.", "values": {"formation_energy_eV_per_atom": -1.863, "energy_above_hull_meV_per_atom": 81, "cohesive_energy_eV_per_atom": 3.82, "band_gap_eV": 0.18, "gap_is_direct": true, "least_direct_gap_eV": 0.18, "density_g_per_cm3": 5.71, "volume_Å3_per_atom": 33.06, "magnetic_order": "none", "formation_energy_with_spin_orbit_eV_per_atom": -1.831, "band_gap_with_spin_orbit_eV": 0.0, "states_at_fermi_level_with_spin_orbit_per_eV_per_atom": null, "dimensions_of_bonding": 3, "is_polar": false, "nearest_neighbours_Å": {"Sr–Br": 3.04, "Yb–Br": 3.04, "Yb–Sb": 3.04}, "neighbours": {"Sr": "4 Br at 3.04 Å and 2 Sb at 3.12 Å", "Yb": "2 Sb at 3.04 Å and 4 Br (2 at 3.04 and 2 at 3.12 Å)", "Sb": "4 Yb at 3.04 Å and 2 Sr at 3.12 Å", "Br1": "4 Yb at 3.04 Å", "Br2": "2 Sr at 3.04 Å and 2 Yb at 3.12 Å"}, "lowest_mixture_of_other_formulas": [{"formula": "SrBr2", "space_group": "P4/n", "share_of_atoms": 0.429, "formation_energy_eV_per_atom": -2.424, "structure_is_from": "the Materials Project"}, {"formula": "Yb5Sb3Br", "space_group": "P6_3/mcm", "share_of_atoms": 0.429, "formation_energy_eV_per_atom": -1.385, "structure_is_by_analogy": true}, {"formula": "YbBr2", "space_group": "P-3m1", "share_of_atoms": 0.143, "formation_energy_eV_per_atom": -2.183, "structure_is_by_analogy": true}], "energy_above_that_mixture_meV_per_atom": 81}, "structure": {"cell": {"a": 6.088, "c": 6.242}, "sites": [["Sr", "1a", 0, 0, 0], ["Yb", "2e", 0, 0.5, 0.5], ["Sb", "1b", 0, 0, 0.5], ["Br", "1d", 0.5, 0.5, 0.5], ["Br", "2f", 0, 0.5, 0]], "relaxed_in": "r²SCAN+rVV10", "before_relaxation": {"source": "a calculated one from the Open Quantum Materials Database", "space_group": "P4/mmm", "cell": {"a": 6.175, "c": 6.292}, "sites": [["Sr", "1a", 0, 0, 0], ["Yb", "2e", 0, 0.5, 0.5], ["Sb", "1b", 0, 0, 0.5], ["Br", "1d", 0.5, 0.5, 0.5], ["Br", "2f", 0, 0.5, 0]]}}, "notes_on_the_results": {"notes": ["The values with spin–orbit coupling rest on a further run, with no atom moved. All the others leave it out. In our tests on six compounds, our DFT code and VASP differed by 0.01 eV per atom on average in the coupling's effect on the formation energy. The states vary steeply with energy near the Fermi level, so their average can be far from the density at that level itself.", "With a gap as narrow as this crystal's, r²SCAN+rVV10 can put the wrong valley lowest, as it does in Ge.", "Through its 4 Br, Sr shares corners with 4 Sr (Sr–Br–Sr 180°) and 8 Yb. Through its 4 Br, Yb shares corners with 4 Sr and 8 Yb (Yb–Br–Yb 90 to 180°). That count leaves out Sb.", "The formation energy is relative to fcc Sr (ferromagnetic in r²SCAN+rVV10, unlike the real metal; the moments lower that metal by about 8 meV per Sr atom), fcc Yb, rhombohedral Sb and solid Br₂.", "No moments survive from a start with parallel spins.", "The band gap is direct, at Γ. r²SCAN puts ytterbium's filled 4f states too high, so the real gap may be much wider than r²SCAN's.", "With spin–orbit coupling it has no gap, as the valence and conduction bands touch."]}, "run_times": {"relaxation_and_ground_state": ["The learned potential PET-MAD, first guess at the structure, which DFT may not use (7 atoms): 13 s on 4 vCPUs (AMD EPYC).", "Our DFT code, r²SCAN+rVV10 single point, 5 runs (7 atoms): from 7 s (48 k-points) to 14 s (256 k-points) on 4 vCPUs (Intel Xeon), summing to 55 s.", "Our DFT code, r²SCAN+rVV10 relaxation (7 atoms, 5×5×5 k-mesh, 6 steps): 20 s on 4 vCPUs (Intel Xeon).", "Our DFT code, r²SCAN+rVV10 single point (7 atoms, 48 k-points, spin-polarised, light settings): 19 s on 4 vCPUs (Intel Xeon).", "Our DFT code, r²SCAN+rVV10 single point with band energies, 2 runs (7 atoms, 5×5×5 k-mesh): 11 s (bands at 3 k-points) and 18 s (bands at 78 k-points) on 4 vCPUs (Intel Xeon).", "Our DFT code, r²SCAN+rVV10+SOC single point with band energies (7 atoms, 48 k-points, bands at 10 k-points): 4 s on 16 vCPUs (AMD EPYC).", "Our DFT code, r²SCAN+rVV10+SOC single point with density of states (7 atoms, 5×5×5 k-mesh, 10×10×10 k-mesh for the density of states): 22 s on 16 vCPUs (Intel Xeon).", "Together these used 16 vCPU-minutes."]}}